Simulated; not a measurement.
{"formula": "La2CuTiO6", "space_group": "P2_1/c", "property": "altermagnetism and spin splitting", "method": {"name": "r²SCAN+U (U = 3 eV on Cu and 1.4 eV on Ti)", "program": "dft", "known_error": "Its classing of a given order agreed with a second analysis for all 137 antiferromagnets in our tests, so it is as sure as the calculated order and structure."}, "notes": ["The remaining notes are on the crystal's structure and ground state.", "In our tests on ten oxides and oxychlorides of divalent Cu, the gap in r²SCAN with a U missed measured ones by 0.4 eV on average, and was from 1.0 too narrow to 0.4 too wide.", "r²SCAN+U can choose the wrong magnetic order, or give one to a crystal that really has none."], "structure": {"cell": {"a": 5.62, "b": 5.742, "c": 9.466, "beta": 126.04}, "sites": [["La", "4e", 0.2569, 0.0459, 0.7497], ["Cu", "2a", 0, 0, 0], ["Ti", "2d", 0.5, 0, 0.5], ["O", "4e", 0.17, 0.0218, 0.2486], ["O", "4e", 0.2621, 0.6918, 0.0416], ["O", "4e", 0.35, 0.2198, 0.0427]], "relaxed_in": "r²SCAN+U (U = 3 eV on Cu and 1.4 eV on Ti)", "starting_structure": "a calculated one from the Materials Project"}, "values": {"is_altermagnet": false, "largest_spin_moment_within_a_sphere_μB": 0.72, "best_other_order_less_best_altermagnet_meV_per_magnetic_atom": -4.2}, "ground_state": {"method": "r²SCAN+U", "program": "dft", "energy_above_hull_meV_per_atom": 17, "magnetic_order": "antiferromagnetic"}, "notes_on_the_results": {"notes": ["In the calculated order, spins are parallel out to 5.54 Å, and opposed in all of the Cu–Cu pairs at 5.56 Å and in all at 5.62 Å. The real crystal's pattern can be another.", "It isn't an altermagnet, since a translation takes one spin's atoms to the other's, which makes the two spins' bands the same at every k-point. Of the orders that were searched, the best altermagnet lies 4.2 meV per Cu higher. That compares the best order of each sort on the structure and k-points of the search's rougher runs, and so leaves out what each gains by relaxing."]}}